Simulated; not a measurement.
{"formula": "CaBiO3", "space_group": "C2/m", "property": "refractive index and optical absorption", "method": {"name": "r²SCAN by independent particles, moved to HSE06's gap, without excitons, local fields, phonons or spin–orbit coupling", "program": "dft", "known_error": "In our tests on 54 crystals with direct gaps over 1.2 eV, it missed the refractive index measured below the gap by 3% on average, while Abbe numbers were about a quarter too high, and absorption near the edge was often only half the measured."}, "notes": ["If p, d or f levels of Bi form a band edge, spin–orbit coupling mixes them, which can shrink the spread between polarisations.", "The onsets share the error of HSE06's gap. In our tests on 150 semiconductors to which it gave 1 to 4 eV, HSE06 missed the measured gap by 0.3 eV on average, and was up to about 1 eV too narrow in ionic ones.", "Coordinates of k are in the reciprocal axes of the conventional cell."], "caution": "Some of these results are doubtful; see the notes after them.", "structure": {"cell": {"a": 10.155, "b": 5.992, "c": 5.847, "beta": 123.99}, "sites": [["Ca", "4i", 0.2483, 0, 0.7111], ["Bi", "2a", 0, 0, 0], ["Bi", "2d", 0, 0.5, 0.5], ["O", "4i", 0.2677, 0, 0.1259], ["O", "8j", 0.0807, 0.2572, 0.3452]], "relaxed_in": "r²SCAN", "starting_structure": "a calculated one from the Alexandria database"}, "values": {"refractive_index_at_long_wavelengths": 2.43, "electronic_permittivity": 5.89, "refractive_index_at_589_nm": 3.34, "refractive_index_at_589_nm_by_polarisation": {"at 18° from a": 3.04, "along b": 3.11, "at 52° from c": 3.87}, "birefringence_at_long_wavelengths": 0.113, "birefringence_at_589_nm": 0.822, "abbe_number": null, "onset_of_direct_absorption_at_1_per_μm_eV": 2.03, "onset_above_band_gap_eV": 0.7, "onset_of_direct_absorption_at_10_per_μm_eV": 2.2, "direct_absorption_at_589_nm_per_μm": 6.5, "efficiency_of_an_ideal_solar_cell_0.5_μm_thick_by_direct_absorption_percent": 12.9}, "ground_state": {"method": "r²SCAN", "program": "dft", "energy_above_hull_meV_per_atom": 61, "magnetic_order": "none"}, "notes_on_the_results": {"notes": ["Every transition is moved up by 0.59 eV, which makes the least direct gap 2.03 eV, as in HSE06. The band gap in HSE06 is 1.33 eV, and without phonons nothing is absorbed between the two.", "The transition across r²SCAN's least direct gap, at the zone-boundary point k = (0, 0, 0.5), is allowed: its Kane energy 2|p|²/m is 1.57 eV, as a mean over polarisations.", "Some polarisation reaches 1 per μm at 2.03 eV, and at 2.25 eV all of them do, a spread of 0.22 eV. The first polarisation lies at 52° from c and the last at 16° from a, 88° apart.", "Up to 9 eV, the mean ε₂, smoothed by 0.1 eV, has peaks of 11 at 2.4 eV and 6.5 at 6.9 eV.", "Light of 589 nm lies above the direct gap, so the index there is the real part of a complex one, which we haven't tested and which can change fast with the wavelength. The mean index doesn't rise from 656 nm to 486, where it is 2.92 and 1.82, so it has no Abbe number.", "The mean indices, the absorption, its onsets and the efficiency are from n and k averaged over the three principal polarisations, whose permittivities are the eigenvalues of the complex tensor. The electronic permittivity is the mean of those eigenvalues in the static limit, and so needn't be the mean index squared. At 589 nm the three polarisations have indices of 3.04, 3.11 and 3.86, and coefficients 4πk/λ of 0.05, 0.01 and 19 per μm. The onsets that are given for single polarisations are for linear ones, which needn't be these. Where the polarisations differ much, a real film or powder can be far from their mean, depending on its grains' size and orientation.", "Sunlight (AM1.5G) offers 35.2 mA/cm² above the band gap of 1.33 eV, of which a film 500 nm thick on a mirror, with no reflection at its front, absorbs 13.9 by direct transitions. With only the radiative loss of a perfect absorber with that gap, a film's efficiency would be 12.9%. With so indirect a gap a real film also absorbs with a phonon's help, as silicon does, and could be far more efficient.", "Spin–orbit coupling, which is left out, narrows the least direct gap by 0.07 eV, and may move the onsets by as much.", "The remaining notes are on the crystal's structure and ground state.", "The crystal lies 61 meV per atom above another structure of this formula, one from OQMD in space group R3.", "At its size, the gap in r²SCAN is typically 20 to 40% too narrow, by our tests, and can be under half the real one."]}, "run_times": {"this_property": ["HSE06 single point with band energies (10 atoms, 105 k-points, bands at 9 k-points): 20 s on 16 vCPUs (AMD EPYC).", "r²SCAN single point with independent-particle optics (10 atoms, 6×6×6 k-mesh, 85 bands, k·p interpolation between the k-points): 55 s on 4 vCPUs (AMD EPYC).", "r²SCAN single point with independent-particle optics (10 atoms, 6×6×6 k-mesh, 1 k-point for the optics, 24 empty bands): 16 s on 4 vCPUs (AMD EPYC).", "Together these used 10 vCPU-minutes."]}}